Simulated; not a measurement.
{"formula": "Sn4SbSeS2", "space_group": "P2/m", "property": "plasma frequency and Fermi velocity", "method": {"name": "r²SCAN+rVV10", "program": "The DFT code and BoltzTraP2 26.3.1", "known_error": "In our tests on 28 metals, its plasma frequencies missed the measured ones by 13% in the median and were mostly too high, most of all in the magnets Fe and FeSn, at 1.7 and 2.6 times the measured."}, "notes": ["BoltzTraP2 interpolated the bands from 2132 irreducible k-points. The sums over the Fermi surface are at 300 K, without spin–orbit coupling. The plasma frequency is Drude's, unscreened. All electrons are taken to have one mean free path λ, which isn't calculated. Correlations that make electrons heavier are left out."], "values": {"plasma_frequency_eV": 4.22, "rms_fermi_velocity_1e5_m_per_s": 7.19, "resistivity_times_mean_free_path_1e-16_ohm_m2": 21.4, "lowest_plasma_frequency_eV": 3.87, "highest_plasma_frequency_eV": 4.42, "resistivity_times_mean_free_path_along_best_axis_1e-16_ohm_m2": 19.5, "resistivity_times_mean_free_path_along_worst_axis_1e-16_ohm_m2": 25.4}, "structure": {"cell": {"a": 7.183, "b": 4.189, "c": 7.254, "beta": 110.03}, "sites": [["Sn", "2m", 0.2614, 0, 0.7523], ["Sn", "2n", 0.2623, 0.5, 0.2551], ["Sb", "1a", 0, 0, 0], ["Se", "1f", 0, 0.5, 0.5], ["S", "1e", 0.5, 0.5, 0], ["S", "1g", 0.5, 0, 0.5]], "relaxed_in": "r²SCAN+rVV10", "starting_structure": "a calculated one from the Alexandria database"}, "ground_state": {"method": "r²SCAN+rVV10", "program": "dft", "energy_above_hull_meV_per_atom": 110, "magnetic_order": "none"}, "notes_on_the_results": {"notes": ["The plasma frequency is 4.42 eV along b, 4.36 at 3° from [101] and 3.87 at 3° from [10−1], with a root mean square of 4.22. On their own k-mesh, these sums have 0.34 states per eV and atom at the Fermi level.", "The resistivity times λ is 19.5 × 10⁻¹⁶ Ω m² along b, 20.2 at 2° from [101] and 25.4 at 3° from [10−1], with a harmonic mean of 21.4."]}, "run_times": {"this_property": ["r²SCAN+rVV10 single point with band energies, 7 runs (8 atoms, 240 k-points): from 9 s (bands at 288 k-points) to 1.7 min (bands at 2,132 k-points) on 16 vCPUs, summing to 3.0 min.", "BoltzTraP2, band interpolation and Boltzmann transport, 4 runs (8 atoms, 3 bands): from 6 s (110 irreducible k-points) to 21 s (2,132 irreducible k-points) on 4 vCPUs (Intel Xeon), summing to 39 s.", "Together these used 51 vCPU-minutes."]}}